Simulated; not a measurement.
{"formula": "C15H17N5S2", "space_group": "P-1", "property": "effective masses", "method": {"name": "r²SCAN+rVV10 without spin–orbit coupling or phonons, as the bare bands' conductivity masses, averaged over each edge's carriers at 300 K", "program": "The DFT code and BoltzTraP2 26.3.1"}, "notes": ["A carrier's mass is the harmonic mean over directions.", "The distance to the next band is the least at one k-point, among the states within 0.1 eV of the edge.", "A density-of-states mass gives the effective density of states at 300 K, and can lie under the conductivity mass where a band isn't parabolic.", "Values are capped at 50 mₑ. A heavier mass is only rough, and the interpolation's noise can make it far too light.", "Coordinates of k are in the reciprocal axes of the conventional cell.", "The remaining notes are on the crystal's structure and ground state.", "In a crystal of molecules, the gap in r²SCAN+rVV10 was typically 35 to 45% narrower than by G₀W₀ in our tests."], "caution": "Some of these results are doubtful; see the notes after them.", "structure": {"cell": {"a": 7.6, "b": 8.24, "c": 13.8, "alpha": 73.65, "beta": 81.55, "gamma": 63.84}, "sites": [["C", "2i", 0.0153, 0.2291, 0.475], ["C", "2i", 0.0233, 0.279, 0.7254], ["C", "2i", 0.0399, 0.6962, 0.3766], ["C", "2i", 0.1231, 0.1343, 0.3938], ["C", "2i", 0.1788, 0.227, 0.9418], ["C", "2i", 0.2109, 0.5623, 0.4225], ["C", "2i", 0.2605, 0.3236, 0.0785], ["C", "2i", 0.3139, 0.858, 0.063], ["C", "2i", 0.3143, 1.0022, 0.0992], ["C", "2i", 0.3793, 0.7063, 0.7224], ["C", "2i", 0.3703, 0.6796, 0.1238], ["C", "2i", 0.3769, 0.4231, 0.3822], ["C", "2i", 0.3756, 0.9564, 0.1989], ["C", "2i", 0.4242, 0.639, 0.2228], ["C", "2i", 0.4279, 0.7781, 0.2597], ["H", "2i", 0.0132, 0.1559, 0.7778], ["H", "2i", 0.0302, 0.1059, 0.3537], ["H", "2i", 0.0355, 0.2219, 0.9481], ["H", "2i", 0.0649, 0.5998, 0.2442], ["H", "2i", 0.1766, 0.2568, 0.721], ["H", "2i", 0.1509, 0.3557, 0.14], ["H", "2i", 0.1632, 0.3669, 0.9024], ["H", "2i", 0.2473, 0.0051, 0.4255], ["H", "2i", 0.1805, 0.2235, 0.3375], ["H", "2i", 0.2272, 0.4488, 0.0172], ["H", "2i", 0.2769, 0.1323, 0.8959], ["H", "2i", 0.2705, 0.8847, -0.0132], ["H", "2i", 0.2871, 0.9678, 0.6125], ["H", "2i", 0.3703, 0.571, 0.0943], ["H", "2i", 0.3825, 0.0611, 0.229], ["H", "2i", 0.4055, 0.2835, 0.1063], ["H", "2i", 0.4709, 0.7474, 0.3367], ["N", "2i", 0.0836, 0.1879, 0.5647], ["N", "2i", 0.2599, 0.1784, 0.0398], ["N", "2i", 0.3886, 0.8296, 0.6353], ["N", "2i", 0.466, 0.2475, 0.4299], ["N", "2i", 0.4658, 0.4594, 0.2886], ["S", "2i", 0.2162, 0.7448, 0.8183], ["S", "2i", 0.2115, 0.5847, 0.5431]], "relaxed_in": "r²SCAN+rVV10", "starting_structure": "a measured one from the Crystallography Open Database"}, "values": {"electron_mass_mₑ": 10, "electron_masses_by_direction_mₑ": {"along b": 3.5, "normal to the bc plane": "over 50", "at 2° from the normal to the ab plane": "over 50"}, "electron_density_of_states_mass_mₑ": 9.6, "effective_density_of_conduction_states_at_300_K_per_cm3": 7.4e+20, "conduction_bottom_at": "near k = (0.22, 0.01, 0.08)", "distance_to_the_next_conduction_band_eV": 0.11, "hole_mass_mₑ": 13, "hole_masses_by_direction_mₑ": {"at 15° from a": 5.8, "at 13° from [1−10]": 20, "normal to the ab plane": "over 50"}, "hole_density_of_states_mass_mₑ": 9.8, "effective_density_of_valence_states_at_300_K_per_cm3": 7.7e+20, "valence_top_at": "zone-boundary point k = (0.5, 0.5, 0.5)", "distance_to_the_next_valence_band_eV": 0.0}, "ground_state": {"method": "r²SCAN+rVV10", "program": "dft", "energy_above_hull_meV_per_atom": 202, "magnetic_order": "none"}, "notes_on_the_results": {"notes": ["Electrons, whose edge lies at a point near k = (0.22, 0.01, 0.08): 3.46 mₑ along b, 110 normal to the bc plane and 610 at 2° from the normal to the ab plane, with a harmonic mean of 9.99. Their density-of-states mass, with all bands and valleys, is 9.57 mₑ. At the edge's own wavevector, the next band lies 0.35 eV higher. Among the states within 0.1 eV of the edge, that vertical distance falls to about 0.11 eV.", "Holes, whose edge lies at the zone-boundary point k = (0.5, 0.5, 0.5): 5.85 mₑ at 15° from a, 20.3 at 13° from [1−10] and 210 normal to the ab plane, with a harmonic mean of 13.3. Their density-of-states mass, with all bands and valleys, is 9.77 mₑ. At the edge's own wavevector, the next band lies 0.19 eV lower. Among the states within 0.1 eV of the edge, that vertical distance falls to zero.", "HSE06 puts the valence top at zone-boundary point k = (0.5, 0.5, 0), so the holes' masses may differ from these."], "on_the_method": {"known_error": "We have no test on crystals of molecules or on bands as narrow as its electrons' and holes', whose masses depend strongly on the functional, and whose real carriers often hop as small polarons."}}, "run_times": {"this_property": ["r²SCAN+rVV10 single point with band energies, 6 runs (78 atoms, 18 k-points): from 12 s (bands at 2 k-points) to 1.9 min (bands at 320 k-points) on 16 vCPUs, summing to 5.8 min.", "BoltzTraP2, band interpolation and Boltzmann transport (78 atoms, 4 bands, 572 irreducible k-points): 6 s on 4 vCPUs (Intel Xeon).", "Together these used 94 vCPU-minutes."]}}